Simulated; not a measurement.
{"step": "SiF2* → SiF* + F*", "face": "HfSi(210)", "about": "Part of a network of reactions for the thermal atomic layer deposition of HfSi on itself. The slab was cut from the crystal at rev-vdW-DF2's lattice (a = 6.878, b = 3.778, c = 5.234 Å), and is 6.0 Å thick, with its lowest 42% of atoms held and Si outermost. In rev-vdW-DF2 it had the lowest surface energy of 39 endings of 9 low-index faces that aren't polar, each in its smallest cell, at chemical potentials midway between those of the film's equilibria with its two neighbouring solids. In rev-vdW-DF2's tests of this slab with Cl, CO and an adatom, a finer k-mesh than the energies' moved an energy of adsorption by up to 0.004 eV (0.2%), a wider cell (where the site was the same) by 0.009 eV (0.5%), and more held layers by 0.07 eV (4.1%), where the percentages are of those energies' mean size.", "method": "Plane-wave PAW DFT in our DFT code. rev-vdW-DF2 made the structures and vibrations, from starts that learned potentials proposed, and r²SCAN+rVV10, optB88-vdW and RPBE are single points on those structures. optB88-vdW is close kin to rev-vdW-DF2, so their agreement shows little, and RPBE has no dispersion, so it binds large fragments too weakly. A star marks what is adsorbed. Each fragment is alone in its cell on a clean face, where a film that grows is crowded and rough. Energies are electronic, with no zero-point energy unless they say so. The slab is Hf24Si24, with its lowest 20 atoms held, in a cell of 1.07 nm² by 22.5 Å, with a dipole correction. Its k-mesh is 2×2 shifted for structures and 3×3 for energies, which are extrapolated from a Gaussian smearing of 0.2 eV. Each energy had a search for lower electronic states. rev-vdW-DF2's also tested for a magnet, and the other methods have spin only where it found one. Wavenumbers are with the slab held still, so by the reduced mass the stretch of a bond to one of its atoms is too low, by up to about half where that atom is much the lighter. Reactants and products are each at their lowest found, and apart, from runs that aren't among those timed here. Free molecules and solids were relaxed in rev-vdW-DF2 too, in cells and meshes of their own, and each method has one cutoff for them and the slab. Atoms count as bonded within 1.22 times the sum of their covalent radii plus 0.1 Å, and hollows of different stacking aren't told apart.", "search": "The learned potential PET-MAD began 18 scans and 40 guesses with the bonds half made, and refined the lowest, which it also tried at 24 other places. Another learned potential climbed from 32 copies of the lowest tops. DFT tried 4 of the lowest paths, and a lower one may exist. Moves between sites and conformers are taken to be faster than the step. One calculator jumped between all these structures, which is the likely cause of any warning on its trajectory's energy.", "known_errors": ["Against 15 barriers of small molecules on Ru, Rh, Ir and NiAl, derived from measurements (three are those of functionals that match molecular beams, one of them RPBE), the mean absolute error was 0.41 eV (46% of the mean size) in rev-vdW-DF2, 0.50 (55%) in r²SCAN+rVV10, 0.35 (39%) in optB88-vdW and 0.16 (18%) in RPBE. On average rev-vdW-DF2 put the 7 from the gas 0.56 eV (77%) too low, the 5 splittings on the surface 0.29 eV (31%) too low and the 3 recombinations 0.28 eV (22%) too high. In rev-vdW-DF2, 29 differences between them of over 0.2 eV (0.87 on average) were 58% off, and 86% had the right sign. So rev-vdW-DF2 missed our pass mark (0.2 eV and 25%, with differences under 50% off and 85% right in sign). RPBE met it. Trends between faces are barely tested. No measured case had a halogen, a precursor or a large ligand, or was on Mo or a silicide.", "A random 162 steps were searched again on PET-MAD alone, about three times as hard and from another seed. In rev-vdW-DF2 its top was over 0.1 eV lower (about 14% of a typical barrier) in 24, and that much higher in 11. Only 10 of the lower ones were converged saddles that lead to the products, and those were at most 0.5 eV lower.", "As a test of the program alone, VASP made r²SCAN+rVV10 single points on the same structures for 1099 steps of smaller fragments without spin. Its barriers differed from our DFT code's by a mean 0.004 eV (0.6% of their mean size), and by at most 0.03."], "outcome": "The top is a saddle that was converged on DFT's forces, with a negative curvature along its mode. DFT relaxations from its two sides gave the structures before and after it. Those could stop at 0.05 eV/Å, so either may be a shelf and no true minimum.", "top_above_the_reactants_eV": {"rev-vdW-DF2": 0.27, "r²SCAN+rVV10": 0.32, "optB88-vdW": 0.26, "RPBE": 0.23, "range": "0.09 eV, 33% of their mean size (0.06 eV without RPBE)"}, "top_above_the_free_molecule_eV": {"rev-vdW-DF2": -1.63, "r²SCAN+rVV10": -1.91, "optB88-vdW": -1.61, "RPBE": -1.12, "range": "0.79 eV, 50% of their mean size (0.30 eV without RPBE)", "signs": "agree"}, "reaction_energy_eV": {"rev-vdW-DF2": -0.02, "r²SCAN+rVV10": 0.12, "optB88-vdW": -0.08, "RPBE": 0.0, "range": "0.20 eV, of values near zero (0.20 eV without RPBE)", "signs": "differ"}, "rates": {"about": "By transition-state theory, at kT/h over the highest in free energy of the top and the two sides, with no tunnelling, diffusion or count of equivalent paths. Where two fragments meet, a constant is per site, and is to be multiplied by both coverages. The adsorbate's atoms vibrate harmonically on a rigid slab, with imaginary modes and those under 50 cm⁻¹ raised to that, which understates the entropy of what is loosely bound.", "°C": [200, 300, 400], "forward": {"rev-vdW-DF2_zero_point_change_to_the_top_eV": -0.02, "rev-vdW-DF2_prefactor_over_the_top_at_300_°C_per_s": "5.9e+12", "log10_rate_constant_per_s": {"rev-vdW-DF2": [10.1, 10.6, 10.9], "r²SCAN+rVV10": [9.6, 10.1, 10.6], "optB88-vdW": [10.2, 10.6, 11.0], "RPBE": [10.5, 10.9, 11.2], "range": [0.9, 0.8, 0.6], "range_without_RPBE": [0.6, 0.5, 0.4]}}, "backward": {"rev-vdW-DF2_zero_point_change_to_the_top_eV": 0.01, "rev-vdW-DF2_prefactor_over_the_top_at_300_°C_per_s": "4.9e+12", "log10_rate_constant_per_s": {"rev-vdW-DF2": [9.5, 10.1, 10.5], "r²SCAN+rVV10": [10.5, 10.9, 11.2], "optB88-vdW": [9.0, 9.6, 10.1], "RPBE": [10.1, 10.6, 10.9], "range": [1.5, 1.3, 1.1], "range_without_RPBE": [1.5, 1.3, 1.1]}}, "from_the_gas": {"about": "Of an ideal gas that is trapped at every collision, and then either leaves or takes this step, on 15 sites a nm².", "collisions_per_site_and_s_at_10_Pa": [9900.0, 9000.0, 8300.0], "log10_chance_per_collision": {"rev-vdW-DF2": [0.0, 0.0, 0.0], "r²SCAN+rVV10": [0.0, 0.0, 0.0], "optB88-vdW": [0.0, 0.0, 0.0], "RPBE": [0.0, 0.0, 0.0], "range": [0.0, 0.0, 0.0], "range_without_RPBE": [0.0, 0.0, 0.0]}}}, "in_rev-vdW-DF2": {"apart": {"SiF2*": "Si to 2 Hf and 1 Si; F to 1 Hf", "F*": "F to 1 Hf", "SiF*": "F to 1 Hf; Si to 2 Hf and 1 Si"}, "along_the_path": {"before": {"eV_against_the_top_on_the_structures_mesh": -0.26, "parting_Si2–F3_Å": 1.76, "bonded": "Si to 2 Hf and 1 Si; F to 1 Hf"}, "top": {"eV_against_the_top_on_the_structures_mesh": 0.0, "parting_Si2–F3_Å": 2.41, "bonded": "Si to 2 Hf and 1 Si; F to 1 Hf"}, "after": {"eV_against_the_top_on_the_structures_mesh": -0.03, "parting_Si2–F3_Å": 2.97, "bonded": "Si to 3 Hf and 1 Si; F to 1 Hf"}}, "at_the_top": {"bonds_to_the_slab_Å": {"Si2–Si(s)": [2.37], "Si2–Hf(s)": [2.52, 3.08], "F3–Hf(s)": [1.99]}, "own_bonds_Å": {"F1–Si2": 1.61}, "bader_charge_e": -0.79, "bader_charges_e": {"F1": -0.85, "Si2": 0.78, "F3": -0.73}, "work_function_eV": {"clean": 4.4, "with_it": 4.91}, "d_band_centre_of_the_bonded_atoms_when_clean_eV": 1.42, "largest_move_of_a_slab_atom_Å": 0.28, "wavenumbers_cm-1": "115i 86 100 122 189 235 245 495 858", "structure_Å": "F1 0.00 0.00 3.01; Si2 -0.12 0.41 1.46; F3 2.09 1.32 1.81; Hf(s) -0.93 1.04 -0.84; Hf(s) 2.37 1.26 -0.15; Si(s) 0.83 -1.14 -0.05"}}, "notes": ["No barrier was sought between the gas and its adsorbed state."], "run_times": ["a search for a fragment's poses with the learned potential PET-MAD (51 atoms): 217 s on 16 vCPUs (AMD EPYC).", "a search for a step's saddles with the learned potential PET-MAD (51 atoms): 173 s on 16 vCPUs (AMD EPYC).", "rev-vdW-DF2 search for a saddle and its ends in our DFT code, with the learned potential PET-MAD choosing the steps, 2 runs (51 atoms): 204 to 812 s each on 16 vCPUs (AMD EPYC, Intel Xeon).", "rev-vdW-DF2 relaxation of a slab in our DFT code (48 atoms): 69 s on 16 vCPUs (Intel Xeon).", "rev-vdW-DF2 single point on a slab in our DFT code, with a search for lower electronic states, 3 runs (48 to 51 atoms): 25 to 248 s each on 16 vCPUs (AMD EPYC, Intel Xeon).", "r²SCAN+rVV10 single point on a slab in our DFT code, with a search for lower electronic states, 2 runs (48 to 51 atoms): 90 to 294 s each on 16 vCPUs (AMD EPYC, Intel Xeon).", "optB88-vdW single point on a slab in our DFT code, with a search for lower electronic states, 2 runs (48 to 51 atoms): 35 to 50 s each on 16 vCPUs (AMD EPYC).", "RPBE single point on a slab in our DFT code, with a search for lower electronic states, 2 runs (48 to 51 atoms): 24 to 31 s each on 16 vCPUs (AMD EPYC).", "searches for saddles and their ends with a learned potential, and not DFT (51 atoms): 15 s on one shared H100.", "rev-vdW-DF2 force constants of an adsorbate by finite differences in our DFT code (51 atoms): 455 s on 16 vCPUs (Intel Xeon)."]}